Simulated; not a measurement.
{"formula": "RbAuBr3", "space_group": "C2/m", "property": "phonon spectrum", "method": {"name": "harmonic phonons by finite displacements in r²SCAN+rVV10", "program": "The DFT code for the forces and phonopy 4.13 for the interpolation, with our own scripts for the force constants and sums", "known_error": "In our tests of r²SCAN on insulators without moments, the highest optical frequency at Γ, without any longitudinal shift, was typically 1.3% from the measured one (91 crystals) and the entropy at 298 K 1.2% (62), with nine in ten within about 6 and 4%, but one soft polar mode was 30% too low."}, "notes": ["The force constants are from frozen waves at 6 distinct wavevectors, on a superlattice that is at least 14 Å across.", "The LO–TO splitting is from Born charges and ε∞ found by perturbation theory with r²SCAN.", "The optical frequencies at Γ are without the shift of the longitudinal modes.", "The sums over the modes are given whether or not the crystal survives to each temperature, and leave out anharmonicity and thermal expansion.", "An instability between the calculated wavevectors could be missed, as could a weak one to a uniform strain.", "The Debye temperature is that of a Debye spectrum with the same mean frequency, and can lie far from the usual one, which rests on the sound waves.", "The dispersion's lines are in the reciprocal axes of the conventional cell, and run from Γ up to the wave that doubles the primitive cell. A point with * is interpolated, which is least sure for the lowest branches, and can make a real mode imaginary. At ζ = 0 the longitudinal modes have their shift for that direction.", "Wavevectors q are in the reciprocal axes of the conventional cell.", "The values leave out spin–orbit coupling."], "caution": "The crystal's structure or ground state is in some doubt; see the notes after the results.", "values": {"has_imaginary_modes": false, "highest_frequency_cm-1": 243, "optical_frequencies_at_gamma_cm-1": [32, 38, 42, 45, 45, 46, 49, 52, 54, 57, 60, 63, 65, 67, 75, 82, 89, 91, 104, 106, 114, 147, 170, 202, 226, 229, 237], "highest_longitudinal_frequency_at_gamma_cm-1": 243, "frequencies_at_zone_boundary_cm-1": {"q = (1, 0, 1/2)": [15, 30, 33, 36, 36, 39, 40, 42, 51, 53, 54, 55, 55, 59, 65, 66, 69, 75, 84, 90, 95, 104, 104, 112, 159, 188, 192, 224, 229, 239], "q = (1, 0, 0)": [17, 22, 24, 36, 37, 41, 42, 46, 46, 49, 53, 58, 58, 58, 67, 68, 73, 76, 78, 90, 92, 104, 105, 113, 147, 178, 197, 226, 230, 238], "q = (1/2, 1/2, 1/2)": [19, 20, 25, 27, 38, 40, 46, 48, 49, 50, 56, 58, 60, 63, 67, 68, 69, 75, 84, 90, 93, 99, 107, 107, 158, 170, 196, 226, 228, 237], "q = (1/2, 1/2, 0)": [21, 28, 33, 38, 41, 42, 47, 48, 49, 53, 54, 56, 60, 61, 64, 65, 66, 76, 82, 89, 93, 100, 106, 107, 165, 183, 192, 223, 228, 238], "q = (0, 0, 1/2)": [21, 27, 29, 33, 38, 38, 44, 44, 46, 47, 51, 56, 56, 60, 61, 67, 68, 74, 81, 94, 95, 104, 104, 112, 159, 188, 192, 224, 230, 238]}, "dispersion_cm-1": {"(ζ, 0, 0)": {"ζ = 0": [0, 0, 0, 32, 38, 42, 45, 45, 49, 52, 52, 54, 59, 60, 63, 66, 67, 75, 82, 90, 97, 104, 106, 114, 147, 170, 202, 226, 229, 243], "ζ = 1/2*": [12, 15, 28, 35, 41, 42, 42, 44, 48, 50, 51, 52, 57, 62, 64, 66, 69, 75, 81, 89, 95, 104, 105, 113, 147, 174, 200, 226, 229, 241], "ζ = 1": [17, 22, 24, 36, 37, 41, 42, 46, 46, 49, 53, 58, 58, 58, 67, 68, 73, 76, 78, 90, 92, 104, 105, 113, 147, 178, 197, 226, 230, 238]}, "(0, ζ, 0)": {"ζ = 0": [0, 0, 0, 32, 38, 42, 45, 46, 49, 52, 52, 54, 57, 60, 65, 66, 67, 77, 82, 89, 91, 104, 107, 114, 147, 170, 202, 227, 229, 237], "ζ = 1/2*": [22, 25, 30, 37, 40, 42, 47, 48, 51, 53, 55, 57, 62, 63, 64, 65, 66, 75, 82, 89, 93, 100, 106, 107, 165, 181, 193, 223, 228, 238], "ζ = 1": [17, 22, 24, 36, 37, 41, 42, 46, 46, 49, 53, 58, 58, 58, 67, 68, 73, 76, 78, 90, 92, 104, 105, 113, 147, 178, 197, 226, 230, 238]}, "(0, 0, ζ)": {"ζ = 0": [0, 0, 0, 32, 38, 42, 45, 45, 48, 49, 52, 54, 58, 63, 65, 66, 67, 75, 82, 91, 91, 104, 106, 114, 147, 170, 202, 226, 230, 237], "ζ = 1/4*": [14, 17, 23, 34, 38, 38, 40, 46, 47, 49, 53, 54, 58, 63, 63, 66, 67, 74, 81, 93, 93, 104, 105, 113, 153, 177, 199, 225, 230, 238], "ζ = 1/2": [21, 27, 29, 33, 38, 38, 44, 44, 46, 47, 51, 56, 56, 60, 61, 67, 68, 74, 81, 94, 95, 104, 104, 112, 159, 188, 192, 224, 230, 238]}}, "density_of_states": {"bin_width_cm-1": 20, "percent_of_modes": [3, 14, 25, 17, 11, 9, 0, 3, 3, 4, 0, 10, 0]}, "mean_frequency_cm-1": 89, "mean_frequency_by_element_cm-1": {"Rb": 54, "Au": 94, "Br": 100}, "debye_temperature_of_the_mean_frequency_K": 171, "widest_gap_cm-1": 33, "branch_groups": [{"branches": 24, "range_cm-1": [0, 114], "kinetic_energy_percent": {"Br": 55, "Rb": 25, "Au": 20}}, {"branches": 3, "range_cm-1": [147, 202], "kinetic_energy_percent": {"Br": 99}}, {"branches": 2, "range_cm-1": [223, 230], "kinetic_energy_percent": {"Br": 59, "Au": 41}}, {"branches": 1, "range_cm-1": [237, 243], "kinetic_energy_percent": {"Br": 60, "Au": 40}}], "zero_point_energy_meV_per_atom": 16.6, "vibrational_free_energy_meV_per_atom": {"50 K": 14, "100 K": 3, "200 K": -33, "298 K": -82, "600 K": -274, "1000 K": -589}, "vibrational_entropy_J_per_K_mol_atoms": {"50 K": 13.6, "100 K": 26.6, "200 K": 42.3, "298 K": 51.9, "600 K": 69.1, "1000 K": 81.8}, "isochoric_heat_capacity_J_per_K_mol_atoms": {"50 K": 15.9, "100 K": 21.1, "200 K": 23.8, "298 K": 24.4, "600 K": 24.8, "1000 K": 24.9}, "isochoric_specific_heat_at_298_K_J_per_g_K": 0.234, "mean_on_site_force_constant_N_per_m": {"Rb": 16, "Au": 164, "Br": 67}, "rms_displacement_along_one_axis_at_298_K_Å": {"Rb": 0.226, "Au": 0.146, "Br": 0.194}, "rms_displacement_along_one_axis_at_0_K_Å": {"Rb": 0.066, "Au": 0.04, "Br": 0.058}, "rms_displacement_by_axis_at_298_K_Å": {"Rb": {"a": 0.198, "b": 0.217, "c": 0.232}, "Au": {"a": 0.145, "b": 0.146, "c": 0.149}, "Br": {"a": 0.181, "b": 0.185, "c": 0.201}}}, "structure": {"cell": {"a": 12.755, "b": 7.342, "c": 8.022, "beta": 120.34}, "sites": [["Rb", "4i", 0.2346, 0, 0.7326], ["Au", "2a", 0, 0, 0], ["Au", "2d", 0, 0.5, 0.5], ["Br", "4i", 0.221, 0, 0.1534], ["Br", "8j", 0.0308, 0.2618, 0.3083]], "relaxed_in": "r²SCAN+rVV10", "starting_structure": "a calculated one from the Materials Project"}, "ground_state": {"method": "r²SCAN+rVV10", "program": "dft", "energy_above_hull_meV_per_atom": 0, "magnetic_order": "none"}, "notes_on_the_results": {"notes": ["The zone's boundary is listed only where a wave doubles the cell. The softest mode there has 52% of its kinetic energy on Br, 30% on Rb and 17% on Au.", "The remaining notes are on the crystal's structure and ground state.", "In r²SCAN+rVV10, a gap as narrow as this crystal's is often half the real one, or less."]}, "run_times": {"this_property": ["r²SCAN+rVV10 single point, 85 runs: from 9 s (10 atoms, 192 k-points) to 92 s (20 atoms, 96 k-points) on 16 vCPUs, summing to 44 min.", "r²SCAN DFPT permittivity and Born charges with their ground state (10 atoms, 120 k-points, 972-point k-mesh for the density and further k-points of its own for the field's response): 6.1 min on 16 vCPUs (Intel Xeon).", "phonopy, phonon spectrum and thermal properties from given force constants (10 atoms): 4 s on 4 vCPUs (AMD EPYC).", "phonopy, phonon density of states from given force constants (10 atoms): 3 s on 4 vCPUs (AMD EPYC).", "phonopy, phonon dispersion from given force constants (10 atoms): 2 s on 4 vCPUs (AMD EPYC).", "Together these used 13 vCPU-hours."]}}